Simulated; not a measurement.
{"formula": "Cs4NiAs2", "space_group": "R-3m", "property": "relaxed structure and formation energy", "method": {"name": "r²SCAN+rVV10", "program": "dft"}, "notes": ["A learned potential took the relaxation's first steps, and DFT finished it. No distortion of lower symmetry was looked for, except any that an order of spins or orbitals brings, so the crystal may be unstable against one.", "The hull is built from a list of measured and predicted phases of these elements, in the same method. Most of those were relaxed by a learned potential and then loosely by DFT, which in a few left the potential's cell as it was.", "In our tests the cohesive energies of 22 transition metals missed by 0.4 eV per atom on average, and a compound carries its elements' errors in proportion.", "A label such as Cs1 counts that element's sites, in the structure's order.", "The formation energy is relative to bcc Cs, ferromagnetic fcc Ni and grey As.", "Our list of phases has no other structure of this formula, so none was compared.", "Its gap is called direct or indirect in the zone of the magnetic cell, which is twice as large as the crystal's primitive cell and folds its bands.", "Without a U, the gap in r²SCAN+rVV10 of a compound with moments on an open d shell can be several times too narrow.", "r²SCAN+rVV10 can choose the wrong magnetic order, or give one to a crystal that really has none."], "structure": {"cell": {"a": 6.091, "c": 27.974}, "sites": [["Cs", "6c", 0, 0, 0.2101], ["Cs", "6c", 0, 0, 0.3678], ["Ni", "3a", 0, 0, 0], ["As", "6c", 0, 0, 0.0793]], "relaxed_in": "r²SCAN+rVV10", "before_relaxation": {"source": "a guess, made by putting other elements into a known structure and scaling its cell", "space_group": "R-3m", "cell": {"a": 6.165, "c": 28.773}, "sites": [["Cs", "6c", 0, 0, 0.2099], ["Cs", "6c", 0, 0, 0.3699], ["Ni", "3a", 0, 0, 0], ["As", "6c", 0, 0, 0.082]]}}, "values": {"formation_energy_eV_per_atom": -0.446, "energy_above_hull_meV_per_atom": 20, "cohesive_energy_eV_per_atom": 2.47, "band_gap_eV": 0.85, "gap_is_direct": false, "least_direct_gap_eV": 0.98, "density_g_per_cm3": 4.1, "volume_Å3_per_atom": 42.81, "magnetic_order": "antiferromagnetic", "kind_of_order_is_decided_in_this_method": true, "net_moment_μB_per_formula_unit": 0.0, "dimensions_of_bonding": 3, "is_polar": false, "nearest_neighbours_Å": {"Ni–As": 2.22, "Cs–Ni": 3.65, "Cs–As": 3.66}, "neighbours": {"Cs1": "4 As (1 at 3.66 and 3 at 3.73 Å) and 7 Cs (3 at 4.28, 3 at 4.31 and 1 at 4.41 Å) [CsAs₄ tetrahedron]", "Cs2": "3 Ni at 3.65 Å, 3 As at 3.73 Å and 7 Cs (3 at 4.01, 3 at 4.31 and 1 at 4.41 Å)", "Ni": "2 As at 2.22 Å (180° apart) and 6 Cs at 3.65 Å", "As": "1 Ni at 2.22 Å and 7 Cs (1 at 3.66 and 6 at 3.73 Å) [AsNiCs₇ cube]"}, "lowest_mixture_of_other_formulas": [{"formula": "Cs3As", "space_group": "P6_3cm", "share_of_atoms": 0.571, "formation_energy_eV_per_atom": -0.464, "structure_is_from": "the Materials Project"}, {"formula": "Cs2NiAs2", "space_group": "Cmcm", "share_of_atoms": 0.357, "formation_energy_eV_per_atom": -0.561, "structure_is_from": "the Materials Project"}, {"formula": "Ni", "share_of_atoms": 0.071}], "energy_above_that_mixture_meV_per_atom": 20}, "notes_on_the_results": {"on_the_method": {"known_error": "On compounds with a large volume per atom in our tests, it missed measured formation enthalpies by 0.06 eV per atom and volumes by 1.7% on average. Its competing phases and elements may have used any of our builds. Put on one zero, their energies agreed within 0.13 meV per atom in nine of ten, but about one magnetic run in fifty ended in another state."}}, "run_times": {"relaxation_and_ground_state": ["The learned potential PET-OMat, first guess at the structure, which DFT may not use (7 atoms): 10 s on 4 vCPUs (Intel Xeon).", "r²SCAN+rVV10 single point, 6 runs (7 atoms): from 9 s (108 k-points, light settings) to 50 s (200 k-points, spin-polarised) on 4 vCPUs (Intel Xeon), summing to 2.2 min.", "r²SCAN+rVV10 single point, 3 runs (14 atoms, spin-polarised, light settings): from 8 s (49 k-points) to 13 s (64 k-points) on 16 vCPUs (Intel Xeon), summing to 33 s.", "r²SCAN+rVV10 relaxation, 4 runs (spin-polarised): from 6 s (7 atoms, 64 k-points, 6 steps) to 47 s (14 atoms, 100 k-points, 2 steps) on 16 vCPUs, summing to 76 s.", "r²SCAN+rVV10 single point with band energies, 3 runs (14 atoms, 100 k-points, spin-polarised): from 15 s (bands at 22 k-points) to 2.0 min (bands at 97 k-points) on 16 vCPUs, summing to 3.2 min.", "Together these used 90 vCPU-minutes."]}}